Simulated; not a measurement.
{"step": "HCOOH* → CHOH* + O*", "covered_by": "cymene*, 1 in the cell, or 0.6 a nm²", "abbreviations": {"cymene": "p-cymene, C10H14"}, "face": "Ru(10-15)", "about": "Part of a network of reactions for the thermal atomic layer deposition of Ru on itself. The slab was cut from the crystal at rev-vdW-DF2's lattice (a = 2.711, c = 4.276 Å), and is 7.2 Å thick, with its lowest 50% of atoms held. It has narrow (0001) terraces, between steps of both close-packed sorts. In rev-vdW-DF2's tests of this slab with Cl, CO and an adatom, a finer k-mesh than the energies' moved an energy of adsorption by up to 0.01 eV (0.6%), a wider cell (where the site was the same) by 0.01 eV (0.6%), and more held layers by 0.13 eV (7.0%), where the percentages are of those energies' mean size.", "method": "Plane-wave PAW DFT in our DFT code. rev-vdW-DF2 made the structures and vibrations, from starts that learned potentials proposed, and r²SCAN+rVV10, optB88-vdW and RPBE are single points on those structures. optB88-vdW is close kin to rev-vdW-DF2, so their agreement shows little. RPBE has no dispersion, so it binds large fragments too weakly, to the slab and to each other. A star marks what is adsorbed. Energies are electronic, with no zero-point energy unless they say so. PET-MAD ran with D3 dispersion. The slab is Ru100, with its lowest 50 atoms held, in a cell of 1.69 nm² by 25 Å, with a dipole correction. Its k-mesh is 2×2 shifted for structures and 2×2 shifted for energies, which are extrapolated from a Gaussian smearing of 0.2 eV. Each energy had a search for lower electronic states. rev-vdW-DF2's also tested for a magnet, and the other methods have spin only where it found one. In a bond or a structure the slab's atoms are marked (s) and the layer's (l), and z is from the slab's highest atom under the layer alone. Atoms count as bonded within 1.22 times the sum of their covalent radii plus 0.1 Å, and hollows of different stacking aren't told apart. Wavenumbers are with the slab held still, so by the reduced mass the stretch of a bond to one of its atoms is too low, by up to about half where that atom is much the lighter. The layer is held still too, so the stretch of a heavy atom's bond to one of its light atoms can be several times too low. The layer's copies are spectators, and whatever the equation names is added to them. Every structure has that same count, which stay whole on the slab but are arranged anew, and its energy is taken against the layer alone, as its own search arranged it, which needn't be the lowest way. What is added can squeeze the spectators into the rest of a small cell, which can cost more than on a wide face at this coverage. Only a metal atom that is added, bare or in a complex, may bond to spectators, and not if one of its ligands is their like. Any other bond to one counts as another species, and so as another step. Whether such a layer would form, or last at a process's temperature, isn't tested here. Each reactant and product is at its lowest found, in a cell of its own with the whole layer.", "the_layer_alone_in_rev-vdW-DF2": {"copies_by_their_bonds": {"C to 1 Ru (×5); H to 1 Ru": 1}}, "search": "The learned potential PET-MAD began 18 scans and 40 guesses with the bonds half made, tried tops in 64 further arrangements of the spectators, and refined the lowest. Another search began from a low pose of HCOOH* that DFT had relaxed, and DFT also tried pulling that apart. DFT tried only the lowest few paths, and a lower one may exist. Moves between sites, of the spectators too, are taken to be faster than the step.", "known_errors": ["Against 15 barriers of small molecules on Ru, Rh, Ir and NiAl, derived from measurements (three are those of functionals that match molecular beams, one of them RPBE), the mean absolute error was 0.41 eV (46% of the mean size) in rev-vdW-DF2, 0.50 (55%) in r²SCAN+rVV10, 0.35 (39%) in optB88-vdW and 0.16 (18%) in RPBE. On average rev-vdW-DF2 put the 7 from the gas 0.56 eV (77%) too low, the 5 splittings on the surface 0.29 eV (31%) too low and the 3 recombinations 0.28 eV (22%) too high. In rev-vdW-DF2, 29 differences between them of over 0.2 eV (0.87 on average) were 58% off, and 86% had the right sign. So rev-vdW-DF2 missed our pass mark (0.2 eV and 25%, with differences under 50% off and 85% right in sign). RPBE met it. Trends between faces are barely tested. No measured case had a halogen, a precursor or a large ligand, or was on Mo or a silicide.", "That check is of clean faces. Among spectators only two values were checked, water's binding among O on Ru and CO's barrier to burning among O on Rh (with 0.44 of a layer, against the measured 0.5), and the mean absolute error was 0.18 eV (20% of the mean size) in rev-vdW-DF2, 0.33 (37%) in r²SCAN+rVV10, 0.18 (21%) in optB88-vdW and 0.27 (30%) in RPBE. These are too few for a pass.", "A lower arrangement may exist. A fragment that is no step's reactant has seldom had such a start.", "Of 161 random states and tops on covered faces, a search twice as long from another seed found one lower by over 0.1 eV for 29 (18%), by 1.12 eV at most, and only a higher one for 25. It found one for 1 of the 2 that had none.", "In 14 random cases with no spin in the narrower cells, VASP's r²SCAN+rVV10 gave the saddles' heights over their two ends within 0.008 eV of this program's on average (1.0% of their mean size), and 0.04 eV at worst."], "outcome": "The top is a saddle that was converged on DFT's forces, with a negative curvature along its mode. DFT relaxations from its two sides gave the structures before and after it. Those could stop at 0.05 eV/Å, so either may be a shelf and no true minimum.", "top_above_the_reactants_eV": {"covered": {"rev-vdW-DF2": 0.88, "r²SCAN+rVV10": 1.01, "optB88-vdW": 0.86, "RPBE": 0.81, "range": "0.20 eV, 22% of their mean size (0.15 eV without RPBE)"}}, "top_above_the_free_molecule_eV": {"covered": {"rev-vdW-DF2": -0.48, "r²SCAN+rVV10": -0.64, "optB88-vdW": -0.5, "RPBE": 0.39, "range": "1.03 eV, 205% of their mean size (0.16 eV without RPBE)", "signs": "differ, but only by RPBE's"}, "clean": {"rev-vdW-DF2": -0.56, "r²SCAN+rVV10": -0.74, "optB88-vdW": -0.55, "RPBE": 0.35}}, "top_above_the_products_eV": {"covered": {"rev-vdW-DF2": 1.47, "r²SCAN+rVV10": 1.52, "optB88-vdW": 1.49, "RPBE": 1.63, "range": "0.16 eV, 10% of their mean size (0.05 eV without RPBE)"}, "clean": {"rev-vdW-DF2": 1.34, "r²SCAN+rVV10": 1.44, "optB88-vdW": 1.33, "RPBE": 1.44}}, "reaction_energy_eV": {"covered": {"rev-vdW-DF2": -0.58, "r²SCAN+rVV10": -0.5, "optB88-vdW": -0.63, "RPBE": -0.82, "range": "0.32 eV, 51% of their mean size (0.13 eV without RPBE)", "signs": "agree"}}, "rise_of_the_top_from_the_clean_face_eV": {"rev-vdW-DF2": 0.07, "r²SCAN+rVV10": 0.09, "optB88-vdW": 0.05, "RPBE": 0.05, "range": "0.04 eV, of values near zero (0.04 eV without RPBE)", "signs": "agree"}, "rates": {"about": "By transition-state theory, at kT/h over the highest in free energy of the top and the two sides, with no tunnelling, diffusion or count of equivalent paths. Where two fragments meet, a constant is per site, and is to be multiplied by both coverages. The adsorbate's atoms vibrate harmonically on a rigid slab, with imaginary modes and those under 50 cm⁻¹ raised to that, which understates the entropy of what is loosely bound. They leave out the layer's own vibrations and the entropy of its arrangements.", "°C": [200, 300, 400], "forward": {"rev-vdW-DF2_zero_point_change_to_the_top_eV": -0.05, "rev-vdW-DF2_prefactor_over_the_top_at_300_°C_per_s": "6.4e+12", "log10_rate_constant_per_s": {"rev-vdW-DF2": [3.9, 5.5, 6.6], "r²SCAN+rVV10": [2.5, 4.3, 5.6], "optB88-vdW": [4.1, 5.7, 6.8], "RPBE": [4.7, 6.1, 7.1], "range": [2.2, 1.8, 1.5], "range_without_RPBE": [1.6, 1.4, 1.2]}}, "backward": {"rev-vdW-DF2_zero_point_change_to_the_top_eV": 0.02, "rev-vdW-DF2_prefactor_over_the_top_at_300_°C_per_s": "4.8e+12", "log10_rate_constant_per_s": {"rev-vdW-DF2": [-3.1, -0.4, 1.6], "r²SCAN+rVV10": [-3.7, -0.8, 1.2], "optB88-vdW": [-3.4, -0.6, 1.4], "RPBE": [-4.9, -1.8, 0.3], "range": [1.8, 1.4, 1.3], "range_without_RPBE": [0.6, 0.4, 0.4]}}, "from_the_gas": {"about": "Of an ideal gas that is trapped at every collision, and then either leaves or takes this step, on 15 sites a nm². It assumes a free way to where the path begins, which may be a ready hole in the layer, so the real chance may be orders of magnitude lower.", "collisions_per_site_and_s_at_10_Pa": [12000.0, 11000.0, 10000.0], "log10_chance_per_collision_if_the_way_in_is_free": {"rev-vdW-DF2": [-0.1, -0.3, -0.7], "r²SCAN+rVV10": [0.0, 0.0, -0.1], "optB88-vdW": [0.0, -0.2, -0.6], "RPBE": [-8.5, -7.7, -7.1], "range": [8.5, 7.7, 7.0], "range_without_RPBE": [0.1, 0.3, 0.6]}}}, "in_rev-vdW-DF2": {"apart": {"HCOOH*": "O to 1 Ru (×2); C to 1 Ru", "CHOH*": "C to 2 Ru", "O*": "O to 2 Ru"}, "along_the_path": {"before": {"eV_against_the_top_on_the_structures_mesh": -0.5, "parting_O1–C2_Å": 1.37, "bonded": "O to 2 Ru; C to 1 Ru"}, "top": {"eV_against_the_top_on_the_structures_mesh": 0.0, "parting_O1–C2_Å": 1.91, "bonded": "O to 2 Ru; C to 1 Ru"}, "after": {"eV_against_the_top_on_the_structures_mesh": -1.12, "parting_O1–C2_Å": 2.95, "bonded": "O to 2 Ru; C to 2 Ru"}}, "at_the_top": {"bonds_to_the_slab_Å": {"O1–Ru(s)": [1.91, 2.07], "C2–Ru(s)": [2.01]}, "own_bonds_Å": {"C2–H3": 1.1, "C2–O4": 1.32, "O4–H5": 1.0}, "bader_charge_e": -0.71, "bader_charges_e": {"O1": -0.83, "C2": 0.61, "H3": 0.08, "O4": -1.1, "H5": 0.53}, "work_function_eV": {"the_layer_alone": 4.07, "with_it": 4.13}, "wavenumbers_cm-1": "298i 84 106 250 290 333 430 521 656 949 1168 1235 1362 3004 3091", "to_the_nearest_spectators_Å": ["H5–H(l) 2.77"], "structure_Å": "O1 0.00 0.00 1.42; C2 0.16 1.82 1.97; H3 -0.50 1.68 2.84; O4 1.36 2.18 2.36; H5 1.90 2.38 1.54; Ru(s) -0.46 1.50 0.08; Ru(s) 0.93 -0.98 0.07; H(l) 4.17 3.96 1.30"}}, "notes": ["Some of the clean face's values are from a cell of another width."], "doubts": ["The barrier to getting through the layer from the gas has no estimate here, and may be what limits this step.", "Some of these results are doubtful; see the notes after them."], "notes_on_the_results": {"doubts": ["In rev-vdW-DF2 1 of 4 starts of HCOOH* didn't stay as they were. The lowest of those became COOH* + H*, 0.23 eV below the given state, which may be short-lived."]}, "run_times": ["a search for a fragment's layers with the learned potential PET-MAD (220 atoms): 4,286 s on 16 vCPUs (AMD EPYC).", "anneals by molecular dynamics, and relaxations with a learned potential, and not DFT (124 atoms): 98 s on one shared H100.", "relaxations with a learned potential, and not DFT (124 atoms): 2 s on one shared H100.", "rev-vdW-DF2 relaxation of a slab in our DFT code, 6 runs (124 atoms): 366 to 789 s each on 16 vCPUs (AMD EPYC, Intel Xeon).", "rev-vdW-DF2 single point on a slab in our DFT code, with a search for lower electronic states, 3 runs (124 to 129 atoms): 75 to 1,983 s each on 16 vCPUs (AMD EPYC, Intel Xeon).", "a search for a fragment's poses with the learned potential PET-MAD (105 atoms): 786 s on 16 vCPUs (AMD EPYC).", "a search for a step's saddles with the learned potential PET-MAD, 3 runs (105 to 129 atoms): 1,904 to 2,699 s each on 16 vCPUs (Intel Xeon).", "a search for a fragment's poses among spectators with the learned potential PET-MAD (129 atoms): 553 s on 16 vCPUs (AMD EPYC).", "rev-vdW-DF2 search for a saddle and its ends in our DFT code, with the learned potential PET-MAD choosing the steps, 3 runs (129 atoms): 1,068 to 2,051 s each on 16 vCPUs (AMD EPYC).", "r²SCAN+rVV10 single point on a slab in our DFT code, with a search for lower electronic states, 2 runs (124 to 129 atoms): 368 to 431 s each on 16 vCPUs (AMD EPYC, Intel Xeon).", "optB88-vdW single point on a slab in our DFT code, with a search for lower electronic states, 2 runs (124 to 129 atoms): 65 to 166 s each on 16 vCPUs (AMD EPYC, Intel Xeon).", "RPBE single point on a slab in our DFT code, with a search for lower electronic states, 2 runs (124 to 129 atoms): 123 to 129 s each on 16 vCPUs (Intel Xeon).", "rev-vdW-DF2 force constants of an adsorbate by finite differences in our DFT code (129 atoms): 3,807 s on 16 vCPUs (Intel Xeon)."]}